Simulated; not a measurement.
{"formula": "CaRh6Si4", "space_group": "P-6m2", "property": "relaxed structure and formation energy", "method": {"name": "r²SCAN", "program": "dft", "known_error": "On alloys and other crystals with few anions or none in our tests, it missed measured formation enthalpies by 0.05 eV per atom and volumes by 1.5% on average. Its competing phases and elements may have used any of our builds. Put on one zero, their energies agreed within 0.13 meV per atom in nine of ten, but about one magnetic run in fifty ended in another state."}, "notes": ["A learned potential took the relaxation's first steps, and DFT finished it. No distortion of lower symmetry was looked for, except any that an order of spins or orbitals brings, so the crystal may be unstable against one.", "The hull is built from a list of measured and predicted phases of these elements, in the same method. Most of those were relaxed by a learned potential and then loosely by DFT, which in a few left the potential's cell as it was.", "In our tests the cohesive energies of 22 transition metals missed by 0.4 eV per atom on average, and a compound carries its elements' errors in proportion.", "The states at the Fermi level are averaged over about 0.1 eV.", "A label such as Rh1 counts that element's sites, in the structure's order.", "The formation energy is relative to fcc Ca, fcc Rh and diamond Si.", "Our list of phases has no other structure of this formula, so none was compared."], "values": {"formation_energy_eV_per_atom": -0.959, "energy_above_hull_meV_per_atom": 0, "cohesive_energy_eV_per_atom": 5.81, "band_gap_eV": 0.0, "states_at_fermi_level_per_eV_per_atom": 0.32, "unenhanced_sommerfeld_coefficient_mJ_per_K2_per_mol_of_atoms": 0.75, "density_g_per_cm3": 8.08, "volume_Å3_per_atom": 14.39, "magnetic_order": "none", "dimensions_of_bonding": 3, "is_polar": false, "nearest_neighbours_Å": {"Rh–Si": 2.42, "Ca–Rh": 3.05}, "neighbours": {"Ca": "6 Rh at 3.05 Å and 6 Si at 3.07 Å", "Rh1": "5 Si (1 at 2.42 and 4 at 2.47 Å) and 6 Rh (2 at 2.79 and 4 at 2.84 Å)", "Rh2": "4 Si (2 at 2.42 and 2 at 2.48 Å), 6 Rh (2 at 2.82 and 4 at 2.84 Å) and 2 Ca at 3.05 Å", "Si1": "9 Rh (3 at 2.42 and 6 at 2.48 Å) [tricapped trigonal prism]", "Si2": "6 Rh (2 at 2.42 and 4 at 2.47 Å), 2 Si at 2.76 Å and 2 Ca at 3.07 Å"}, "shortest_distances_of_other_pairs_Å": {"Ca–Ca": 3.75}, "lowest_mixture_of_other_formulas": [{"formula": "Ca5Rh19Si12", "space_group": "P-62m", "share_of_atoms": 0.545, "formation_energy_eV_per_atom": -0.978, "structure_is_by_analogy": true}, {"formula": "Rh3Si2", "space_group": "P-3m1", "share_of_atoms": 0.379, "formation_energy_eV_per_atom": -0.858, "structure_is_from": "the Materials Project"}, {"formula": "CaRh2Si2", "space_group": "I4/mmm", "share_of_atoms": 0.076, "formation_energy_eV_per_atom": -1.046, "structure_is_from": "the Materials Project"}], "energy_above_that_mixture_meV_per_atom": -22}, "structure": {"cell": {"a": 6.981, "c": 3.75}, "sites": [["Ca", "1a", 0, 0, 0], ["Rh", "3j", 0.5333, 0.4667, 0], ["Rh", "3k", 0.1988, 0.8012, 0.5], ["Si", "1c", "1/3", "2/3", 0], ["Si", "3k", 0.7986, 0.2014, 0.5]], "relaxed_in": "r²SCAN", "before_relaxation": {"source": "a calculated one from the Open Quantum Materials Database", "space_group": "P-6m2", "cell": {"a": 7.048, "c": 3.773}, "sites": [["Ca", "1a", 0, 0, 0], ["Rh", "3j", 0.5334, 0.4666, 0], ["Rh", "3k", 0.198, 0.802, 0.5], ["Si", "1c", "1/3", "2/3", 0], ["Si", "3k", 0.7989, 0.2011, 0.5]]}}, "notes_on_the_results": {"notes": ["The relaxed crystal is itself among the listed phases, one from OQMD.", "No lower state came from starting with parallel spins."]}, "run_times": {"relaxation_and_ground_state": ["The learned potential PET-MAD, first guess at the structure, which DFT may not use (11 atoms): 20 s on 4 vCPUs (AMD EPYC).", "r²SCAN single point, 5 runs (11 atoms): from 9 s (250 k-points, light settings) to 20 s (637 k-points) on 4 vCPUs (AMD EPYC), summing to 80 s.", "r²SCAN relaxation (11 atoms, 270 k-points, 4 steps): 17 s on 4 vCPUs (AMD EPYC).", "r²SCAN relaxation (11 atoms, 637 k-points, 4 steps): 13 s on 16 vCPUs (AMD EPYC).", "r²SCAN single point with band energies (11 atoms, 396 k-points, bands at 148 k-points): 13 s on 16 vCPUs (AMD EPYC).", "Together these used 15 vCPU-minutes."]}}